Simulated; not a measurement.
{"formula": "CsZn4As3", "space_group": "P4/mmm", "property": "phonon spectrum", "method": {"name": "harmonic phonons by finite displacements in r²SCAN", "program": "The DFT code for the forces and phonopy 4.13 for the interpolation, with our own scripts for the force constants and sums", "known_error": "In our tests of r²SCAN on insulators without moments, the highest optical frequency at Γ, without any longitudinal shift, was typically 1.3% from the measured one (91 crystals) and the entropy at 298 K 1.2% (62), with nine in ten within about 6 and 4%, but one soft polar mode was 30% too low."}, "notes": ["The force constants are from frozen waves at 6 distinct wavevectors, on a superlattice that is at least 8 Å across. The softest waves were calculated again with more k-points.", "On a superlattice under 10 Å across the displacements may be off by 5% or more, since it has few of the long waves on which they rest.", "The sums over the modes are given whether or not the crystal survives to each temperature, and leave out anharmonicity and thermal expansion.", "An instability between the calculated wavevectors could be missed, as could a weak one to a uniform strain.", "The Debye temperature is that of a Debye spectrum with the same mean frequency, and can lie far from the usual one, which rests on the sound waves.", "The dispersion's lines are in the reciprocal axes of the conventional cell, and run from Γ up to the wave that doubles the primitive cell. A point with * is interpolated, which is least sure for the lowest branches, and can make a real mode imaginary. On a superlattice under 10 Å across, a low mode with * can be off by half or more, as one was in our test of HfVGe. Without the LO–TO splitting, its longitudinal modes may be too low at ζ = 0, and any interpolated point is less sure."], "caution": "Some of these results are doubtful; see the notes after them.", "values": {"has_imaginary_modes": false, "highest_frequency_cm-1": 235, "optical_frequencies_at_gamma_cm-1": [32, 32, 54, 54, 55, 55, 64, 98, 104, 104, 105, 106, 106, 128, 190, 203, 203, 203, 203, 217, 231], "frequencies_at_zone_boundary_cm-1": {"Z": [21, 21, 35, 35, 38, 40, 40, 59, 61, 61, 98, 104, 104, 106, 106, 111, 129, 190, 203, 203, 203, 203, 230, 231], "X": [40, 40, 42, 43, 53, 53, 65, 73, 73, 99, 100, 112, 114, 128, 135, 143, 163, 177, 194, 200, 201, 206, 221, 221], "R": [41, 42, 46, 49, 50, 53, 62, 65, 72, 99, 104, 112, 114, 128, 133, 144, 164, 176, 194, 200, 201, 206, 221, 222], "M": [45, 48, 50, 50, 65, 65, 75, 75, 81, 85, 99, 132, 133, 133, 163, 163, 173, 173, 185, 185, 191, 191, 230, 235], "A": [45, 48, 53, 53, 61, 61, 76, 76, 81, 86, 99, 132, 133, 133, 163, 163, 172, 173, 185, 185, 191, 191, 232, 233]}, "dispersion_cm-1": {"(ζ, 0, 0)": {"ζ = 0": [0, 0, 0, 32, 32, 54, 54, 55, 55, 64, 98, 104, 104, 105, 106, 106, 128, 190, 203, 203, 203, 203, 217, 231], "ζ = 1/8*": [18, 20, 35, 36, 47, 54, 55, 56, 66, 75, 94, 102, 106, 107, 108, 111, 135, 188, 201, 203, 203, 203, 217, 229], "ζ = 1/4*": [35, 36, 43, 50, 50, 52, 58, 60, 85, 90, 92, 105, 108, 109, 117, 123, 151, 184, 194, 202, 202, 203, 219, 225], "ζ = 3/8*": [41, 43, 44, 45, 50, 50, 63, 70, 76, 97, 97, 111, 113, 120, 134, 134, 169, 172, 193, 201, 201, 204, 221, 223], "ζ = 1/2": [40, 40, 42, 43, 53, 53, 65, 73, 73, 99, 100, 112, 114, 128, 135, 143, 163, 177, 194, 200, 201, 206, 221, 221]}, "(ζ, ζ, 0)": {"ζ = 0": [0, 0, 0, 32, 32, 54, 54, 55, 55, 64, 98, 104, 104, 105, 106, 106, 128, 190, 203, 203, 203, 203, 217, 231], "ζ = 1/8*": [25, 31, 44, 47, 51, 52, 66, 66, 68, 78, 91, 98, 107, 108, 109, 121, 136, 187, 199, 201, 202, 204, 217, 228], "ζ = 1/4*": [48, 51, 51, 53, 63, 66, 73, 76, 76, 93, 101, 110, 113, 114, 133, 146, 147, 178, 190, 197, 197, 198, 224, 228], "ζ = 3/8*": [48, 55, 57, 58, 61, 64, 68, 75, 79, 93, 104, 125, 126, 128, 157, 159, 165, 172, 188, 189, 190, 193, 229, 233], "ζ = 1/2": [45, 48, 50, 50, 65, 65, 75, 75, 81, 85, 99, 132, 133, 133, 163, 163, 173, 173, 185, 185, 191, 191, 230, 235]}, "(0, 0, ζ)": {"ζ = 0": [0, 0, 0, 32, 32, 54, 54, 55, 55, 64, 98, 104, 104, 105, 106, 106, 128, 190, 203, 203, 203, 203, 217, 231], "ζ = 1/8*": [7, 7, 13, 32, 32, 51, 51, 58, 58, 64, 98, 104, 104, 106, 106, 106, 128, 190, 203, 203, 203, 203, 218, 232], "ζ = 1/4*": [14, 14, 25, 32, 32, 47, 47, 60, 60, 63, 98, 104, 104, 106, 106, 108, 129, 190, 203, 203, 203, 203, 222, 233], "ζ = 3/8*": [19, 19, 34, 34, 34, 43, 43, 60, 61, 61, 98, 104, 104, 106, 106, 110, 129, 190, 203, 203, 203, 203, 227, 233], "ζ = 1/2": [21, 21, 35, 35, 38, 40, 40, 59, 61, 61, 98, 104, 104, 106, 106, 111, 129, 190, 203, 203, 203, 203, 230, 231]}}, "density_of_states": {"bin_width_cm-1": 20, "percent_of_modes": [0, 3, 18, 15, 8, 10, 9, 4, 6, 12, 6, 8]}, "mean_frequency_cm-1": 121, "mean_frequency_by_element_cm-1": {"Cs": 54, "Zn": 121, "As": 143}, "debye_temperature_of_the_mean_frequency_K": 232, "widest_gap_cm-1": 10, "branch_groups": [{"branches": 22, "range_cm-1": [0, 206], "kinetic_energy_percent": {"Zn": 50, "As": 37, "Cs": 14}}, {"branches": 2, "range_cm-1": [216, 235], "kinetic_energy_percent": {"Zn": 55, "As": 45}}], "zero_point_energy_meV_per_atom": 22.5, "vibrational_free_energy_meV_per_atom": {"50 K": 21, "100 K": 14, "200 K": -13, "298 K": -52, "600 K": -215, "1000 K": -490}, "vibrational_entropy_J_per_K_mol_atoms": {"50 K": 7.5, "100 K": 18.3, "200 K": 33.1, "298 K": 42.5, "600 K": 59.7, "1000 K": 72.3}, "isochoric_heat_capacity_J_per_K_mol_atoms": {"50 K": 11.6, "100 K": 19.1, "200 K": 23.1, "298 K": 24.1, "600 K": 24.7, "1000 K": 24.9}, "isochoric_specific_heat_at_298_K_J_per_g_K": 0.311, "mean_on_site_force_constant_N_per_m": {"Cs": 25, "Zn": 69, "As": 106}, "rms_displacement_along_one_axis_at_298_K_Å": {"Cs": 0.149, "Zn": 0.131, "As": 0.115}, "rms_displacement_along_one_axis_at_0_K_Å": {"Cs": 0.05, "Zn": 0.053, "As": 0.046}, "rms_displacement_by_axis_at_298_K_Å": {"Cs": {"c": 0.152, "perpendicular to c": 0.147}, "Zn": {"c": 0.145, "perpendicular to c": 0.124}, "As": {"c": 0.111, "perpendicular to c": 0.118}}}, "structure": {"cell": {"a": 4.171, "c": 10.708}, "sites": [["Cs", "1a", 0, 0, 0], ["Zn", "4i", 0, 0.5, 0.3473], ["As", "1b", 0, 0, 0.5], ["As", "2h", 0.5, 0.5, 0.2206]], "relaxed_in": "r²SCAN", "starting_structure": "a measured one from the Crystallography Open Database"}, "ground_state": {"method": "r²SCAN", "program": "dft", "energy_above_hull_meV_per_atom": 0, "magnetic_order": "none"}, "notes_on_the_results": {"notes": ["With so small a gap the electrons are smeared by 0.15 eV, as a metal's are, which can put some of them across it.", "The band gap in r²SCAN is too small for Born charges, so the LO–TO splitting is left out near Γ, and the top of each band of modes may be too low. So may the highest frequency, and any gap between the bands may be too wide or not be real.", "The zone's boundary is listed only where a wave doubles the cell. The softest mode there has 57% of its kinetic energy on Zn and 43% on As, and moves the atoms mostly perpendicular to c. As moves furthest.", "The remaining notes are on the crystal's structure and ground state.", "Learned potentials relaxed some other structures of this formula and put them higher, and DFT didn't calculate them, so one may still be lower.", "In r²SCAN, a gap as narrow as this crystal's is often half the real one, or less."]}, "run_times": {"this_property": ["r²SCAN single point, 2 runs (8 atoms): 17 s (1,152 k-points) and 18 s (576 k-points) on 4 vCPUs (AMD EPYC).", "r²SCAN single point, 28 runs: from 20 s (8 atoms, 576 k-points) to 1.7 min (16 atoms, 576 k-points) on 16 vCPUs (AMD EPYC), summing to 27 min.", "phonopy, phonon spectrum and thermal properties from given force constants (8 atoms): 2 s on 4 vCPUs (AMD EPYC).", "phonopy, phonon density of states from given force constants (8 atoms): 1 s on 4 vCPUs (AMD EPYC).", "phonopy, phonon dispersion from given force constants (8 atoms): 2 s on 4 vCPUs (AMD EPYC).", "Together these used 7.2 vCPU-hours."]}}